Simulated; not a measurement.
{"formula": "K2LaNb5O15", "space_group": "P4/mbm", "property": "elastic stiffness", "method": {"name": "r²SCAN, from the stresses under strains of about 1% with the atoms relaxed, at 0 K", "program": "dft", "known_error": "In our tests of r²SCAN on semiconductors and insulators without moments, the bulk modulus was typically 6% from the measured one (167 crystals), and the shear modulus 4%, mostly too high (57)."}, "notes": ["The constants are the independent ones, in Voigt's notation, with x along a and y in the plane of a and b.", "The first three moduli are a polycrystal's, as Hill's means of Reuss's and Voigt's bounds, and they give the sound speeds and the Debye temperature. The hydrostatic bulk modulus is a single crystal's, in the limit of zero pressure. The minimum conductivity is Cahill's estimate of what vibrations alone would carry in the same solid fully disordered, at high temperature, and isn't the crystal's.", "An elastically stable crystal can still have unstable vibrations.", "The remaining notes are on the crystal's structure and ground state.", "The gap in r²SCAN is typically 20 to 30% too narrow, by our tests."], "structure": {"cell": {"a": 12.624, "c": 3.919}, "sites": [["K", "4g", 0.1709, 0.6709, 0], ["La", "2a", 0, 0, 0], ["Nb", "2c", 0, 0.5, 0.5], ["Nb", "8j", 0.0762, 0.2146, 0.5], ["O", "2d", 0, 0.5, 0], ["O", "4h", 0.2839, 0.7839, 0.5], ["O", "8i", 0.0789, 0.1936, 0], ["O", "8j", 0.0016, 0.6571, 0.5], ["O", "8j", 0.0606, 0.8664, 0.5]], "relaxed_in": "r²SCAN", "starting_structure": "a calculated one from the Materials Project"}, "values": {"bulk_modulus_GPa": 168, "shear_modulus_GPa": 90.9, "young_modulus_GPa": 231, "poisson_ratio": 0.27, "elastically_stable": true, "elastic_constants_GPa": {"C11": 286, "C12": 98.7, "C13": 90.8, "C33": 391, "C44": 67.6, "C66": 108}, "density_g_per_cm3": 4.9, "hydrostatic_bulk_modulus_GPa": 167, "bulk_modulus_bounds_GPa": [167, 169], "shear_modulus_bounds_GPa": [87.6, 94.2], "bulk_over_shear_modulus": 1.85, "young_moduli_along_x_y_z_GPa": [242, 242, 349], "linear_compressibilities_along_x_y_z_per_TPa": [2.25, 2.25, 1.51], "longitudinal_sound_speed_km_per_s": 7.68, "transverse_sound_speed_km_per_s": 4.31, "mean_sound_speed_km_per_s": 4.79, "debye_temperature_K": 598, "minimum_lattice_thermal_conductivity_W_per_m_K": 1.6}, "ground_state": {"method": "r²SCAN", "program": "dft", "energy_above_hull_meV_per_atom": 0, "magnetic_order": "none"}, "run_times": {"this_property": ["r²SCAN relaxation in a fixed cell for the elastic constants, 5 runs (46 atoms, 32 k-points): from 29 s (4 steps) to 52 s (6 steps) on 16 vCPUs (AMD EPYC), summing to 3.3 min."]}}